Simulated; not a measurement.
{"formula": "V3WRu2", "space_group": "Cmmm", "property": "electric field gradients and quadrupole couplings", "method": {"name": "r²SCAN", "program": "dft", "known_error": "In our tests on 74 crystals, 83 quadrupole couplings of various elements lay typically 10% from the measured ones, and within 25% four times in five, though small ones can be far off."}, "notes": ["The gradients are for atoms at rest. Vzz is the tensor's principal value of largest size. A coupling is the size of eQVzz/h, for the isotope's tabulated quadrupole moment Q (Stone, IAEA, INDC(NDS)-0833, 2021). A site's number counts its element's sites in the structure's order.", "Spin–orbit coupling is left out, which can move the gradients at and beside W. In our tests it moved some heavy elements' by next to nothing, and Bi's in Bi₂Se₃ by over half.", "We haven't compared a gradient at W with measurement, so the known error doesn't cover it."], "caution": "Some of these results are doubtful; see the notes after them.", "structure": {"cell": {"a": 4.26, "b": 12.785, "c": 6.031}, "sites": [["V", "4k", 0, 0, 0.2488], ["V", "8n", 0, 0.3326, 0.2487], ["W", "4i", 0, 0.1656, 0], ["Ru", "2b", 0.5, 0, 0], ["Ru", "2c", 0.5, 0, 0.5], ["Ru", "4j", 0, 0.166, 0.5]], "relaxed_in": "r²SCAN", "starting_structure": "a calculated one from the Alexandria database"}, "values": {"sites": {"V1": {"Vzz_1e21_V_per_m2": 1.22, "asymmetry": 0.71, "Vzz_axis": "along a", "isotope": "51V", "quadrupole_coupling_size_MHz": 1.54, "highest_NQR_line_MHz": 0.312}, "V2": {"Vzz_1e21_V_per_m2": -0.62, "asymmetry": 0.99, "isotope": "51V", "quadrupole_coupling_size_MHz": 0.776, "highest_NQR_line_MHz": 0.149}, "W": {"Vzz_1e21_V_per_m2": 5.49, "asymmetry": 0.03}, "Ru1": {"Vzz_1e21_V_per_m2": 5.36, "asymmetry": 0.05, "isotope": "101Ru", "quadrupole_coupling_size_MHz": 59.6, "highest_NQR_line_MHz": 17.9}, "Ru2": {"Vzz_1e21_V_per_m2": 1.62, "asymmetry": 0.59, "isotope": "101Ru", "quadrupole_coupling_size_MHz": 18.0, "highest_NQR_line_MHz": 5.1}, "Ru3": {"Vzz_1e21_V_per_m2": -5.31, "asymmetry": 0.12, "isotope": "101Ru", "quadrupole_coupling_size_MHz": 59.0, "highest_NQR_line_MHz": 17.7}}}, "ground_state": {"method": "r²SCAN", "program": "dft", "energy_above_hull_meV_per_atom": 22, "magnetic_order": "none"}, "notes_on_the_results": {"notes": ["At V2, a coarser mesh of k-points changes the gradient by 9%.", "By Löwdin's projections, V1's d orbitals hold 3.84 electrons, and dxy + dx²−y² − (dxz + dyz)/2 − dz² is +0.12, with z along the axis of Vzz; V2's d orbitals hold 3.86 electrons, and dxy + dx²−y² − (dxz + dyz)/2 − dz² is −0.06, with z along the axis of Vzz. These counts move charge from anions to cations, so they compare only between sites with like neighbours, and to about 0.03 electron. A positive imbalance makes Vzz more positive, but uneven p orbitals, which aren't counted, often outweigh it.", "At W, Ru1, Ru2 and Ru3, a coarser mesh of k-points may change the gradient by up to a quarter, or by 0.04 × 10²¹ V/m² where it is small.", "Where the asymmetry is near 1, Vzz's sign and axis say little."]}, "run_times": {"this_property": ["r²SCAN single point with electric field gradients (12 atoms, 1,152 k-points): 17 s on 16 vCPUs (AMD EPYC).", "r²SCAN single point with electric field gradients (12 atoms, 540 k-points): 46 s on 4 vCPUs (AMD EPYC).", "r²SCAN single point (12 atoms, 540 k-points): 48 s on 4 vCPUs (AMD EPYC).", "Together these used 11 vCPU-minutes."]}}